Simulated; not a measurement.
{"formula": "NaMgF3", "space_group": "Cmcm", "property": "elastic stiffness", "method": {"name": "r²SCAN, from the stresses under strains of about 1% with the atoms relaxed, at 0 K", "program": "dft", "known_error": "In our tests of r²SCAN on semiconductors and insulators without moments, the bulk modulus was typically 6% from the measured one (167 crystals), and the shear modulus 4%, mostly too high (57)."}, "notes": ["The constants are the independent ones, in Voigt's notation, with x along a and y in the plane of a and b.", "The first three moduli are a polycrystal's, as Hill's means of Reuss's and Voigt's bounds, and they give the sound speeds and the Debye temperature. The hydrostatic bulk modulus is a single crystal's, in the limit of zero pressure. The minimum conductivity is Cahill's estimate of what vibrations alone would carry in the same solid fully disordered, at high temperature, and isn't the crystal's.", "An elastically stable crystal can still have unstable vibrations.", "The remaining notes are on the crystal's structure and ground state.", "A real form can lie above another if it is made at high pressure or temperature. DFT can also misrank two forms, as r²SCAN puts rutile above anatase, and hcp Co above bcc.", "The gap of a halide in r²SCAN is typically 25 to 35% too narrow, by our tests."], "structure": {"cell": {"a": 2.987, "b": 9.963, "c": 7.326}, "sites": [["Na", "4c", 0, 0.2561, 0.25], ["Mg", "4a", 0, 0, 0], ["F", "4c", 0, 0.9282, 0.25], ["F", "8f", 0, 0.3728, 0.5578]], "relaxed_in": "r²SCAN", "starting_structure": "a calculated one from the Materials Project"}, "values": {"bulk_modulus_GPa": 71.7, "shear_modulus_GPa": 38.7, "young_modulus_GPa": 98.4, "poisson_ratio": 0.27, "elastically_stable": true, "elastic_constants_GPa": {"C11": 174, "C12": 33.0, "C13": 24.5, "C22": 103, "C23": 49.6, "C33": 165, "C44": 27.7, "C55": 28.5, "C66": 38.3}, "density_g_per_cm3": 3.18, "hydrostatic_bulk_modulus_GPa": 70.5, "bulk_modulus_bounds_GPa": [70.5, 72.9], "shear_modulus_bounds_GPa": [36.2, 41.2], "universal_anisotropy_index": 0.73, "bulk_over_shear_modulus": 1.85, "young_moduli_along_x_y_z_GPa": [163, 84.5, 140], "linear_compressibilities_along_x_y_z_per_TPa": [3.98, 6.76, 3.45], "longitudinal_sound_speed_km_per_s": 6.23, "transverse_sound_speed_km_per_s": 3.49, "mean_sound_speed_km_per_s": 3.89, "debye_temperature_K": 522, "minimum_lattice_thermal_conductivity_W_per_m_K": 1.5}, "measured": ["Measured: bulk modulus 54 GPa (powder, high-pressure XRD equation of state extrapolated to zero pressure).", "Measured on NaMgF3 (neighborite, Pnma): density 3.06 g/cm³ (calculated from X-ray cell).", "Measured on NaMgF3 (neighborite, Pnma): density 3.03 g/cm³ (measured specific gravity).", "Measured on NaMgF3 (orthorhombic perovskite): shear modulus 46.7 GPa (298 K, isotropic average).", "Measured on NaMgF3 (orthorhombic perovskite, Pnma): shear modulus 46.7 GPa (single crystal, 298 K, isotropic average)."], "ground_state": {"method": "r²SCAN", "program": "dft", "energy_above_hull_meV_per_atom": 28, "magnetic_order": "none"}, "notes_on_the_results": {"notes": ["The remaining notes are on the crystal's structure and ground state.", "The crystal lies 28 meV per atom above another structure of this formula, a measured one (COD 9010943) in space group Pnma."]}, "run_times": {"this_property": ["r²SCAN relaxation in a fixed cell for the elastic constants, 7 runs (10 atoms, 160 k-points): from 7 s (1 step) to 19 s (4 steps) on 4 vCPUs, summing to 80 s."]}}